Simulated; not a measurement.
{"property": "binding of a point defect to a dislocation", "host": "GaSb", "host_structure": "zinc-blende", "dislocation": "90° Shockley partial", "burgers_vector": "1/6⟨112⟩, 2.50 Å long", "line": "⟨110⟩", "glide_plane": "{111}", "core": "Ga core", "form": "glide set, with the double-period reconstruction", "defect": "P in place of Ga", "series": ["Substitutes for Ga, and its vacancy, at the 90° Shockley partial (Ga core; double period) in GaSb, by defect", "P in place of Ga at the dislocations of GaSb, by dislocation"], "definition": "The defect's energy in the perfect crystal less that at its best place found at the core, each over the same cell without it, so that a positive value means attraction. The defect is defined by the atoms added and removed, and may take any shape. The main value has the Fermi level at the middle of each method's own gap, and on each side the charge that HSE06 makes stable there, among those found. The cores' own bands keep their filling. The guest has left its site and is bonded to Ga, as when it changes places with a neighbour, both at the core and in the perfect crystal. No start had the guest and that neighbour far apart, which may be lower still.", "cell": "A periodic cell of 576 atoms, 17.3 Å long along the line, has two straight dislocations of opposite sign, joined by a ribbon of intrinsic stacking fault. Each lies 21 Å from the nearest other, and the cell was strained to cancel its mean stress, except along the line. The two cores are chemically unlike, and can carry opposite charges, which shifts each one's electrostatic potential. One dislocation takes the defect.", "method": "Plane-wave PAW DFT in our DFT code, at 0 K, with no vibrations or spin–orbit coupling. Every run has a cutoff of 330 eV (the middle of its fade, and below the program's default for many elements), with our DFT code's larger frozen core for Sb, and Gaussian smearing of 0.01 eV. r²SCAN relaxed the structures, at its own lattice. The values in HSE06 and a dielectric-dependent r²SCAN hybrid (6.4% exact exchange, which is 1/ε∞ in r²SCAN) are single points on those. Each supercell's energy follows our DFT code's search for lower electronic states, magnetic ones included. The reference is a perfect supercell of 576 atoms with the same length along the line. Forces are under 0.02 eV/Å, at the k-point (¼, ¼, ¼). Charged cells have Kumagai and Oba's correction, with r²SCAN's static permittivity (a mean of 16.8), and the two cells are aligned by the potential at the atoms farthest from the cores. A charge counts only where our own test finds its carriers bound to the defect, and not spread through the cell or along a core. A carrier that only a hybrid's own relaxation would trap is missed.", "search": "At the core the learned potential PET-MAD made 64 relaxations, from unlike sites and from random leaps. At each charge of the main search another learned potential relaxed 44 starts. DFT relaxed 36 structures: the lowest of those and some sites picked for their strain or bonding, and at other charges its own lowest and some with a bond opened, and some in which the guest had changed places with a neighbour, on selected bonds only. The perfect crystal was searched likewise, with 17 in DFT, some from such a change of places.", "known_errors": "This kind of calculation missed its small check against measurements. In Si, r²SCAN binds neutral O 44% and neutral B 90% more strongly than measured, and neutral Au 53% more weakly, though measurements average over sites. A weaker check of sites, mostly against images of nitride alloys, passed with 9 of 10: in eight cases in GaN, AlN and diamond (four from one experiment) r²SCAN puts the solute on the observed side of the core, as its size alone would, and in GaN it picks the dislocation that gathers more Al, but not the one that gathers more Mg. Binding energies in other hosts, and the charge levels, are unchecked. In 15 repeats, a cell with 1.8 times the atoms changed r²SCAN's binding by 0.025 eV (3%) on average, and by up to 0.08 eV (20%) for a charged dopant in GaAs. In 5, a longer line changed it by 0.016 eV (1%) on average. In 29 random cases, two searches from different seeds, one twice as wide and neither with exchanges of atoms, gave main values within 0.05 eV in 25. For a vacancy and an interstitial in SiC they differed by 0.6 and 0.7 eV (19 and 66%). In 6 cases the energy at some charge differed by over 0.1 eV, so the other charges and the levels are less sure. On 67 bindings in 14 semiconductors, r²SCAN in VASP differed by 0.024 eV (2%) on average, and at most by 0.18 eV (43%), for Cu in InP. That leaves out five in which VASP ended in another spin state, and those in which it gave no value. In 58 tests of r²SCAN, PBEsol and RPBE on small cells, these settings gave forces within 0.5% of those at 600 eV with the default cores.", "doubts": ["A charged defect's binding here includes the electrostatic potential of a charged line, which depends on the distance to the other core, and in a real crystal on its screening.", "Some of these results are doubtful; see the notes after them."], "charge": {"at_the_core": 2, "in_the_perfect_crystal": 1}, "binding_energy_eV": {"r²SCAN": 1.3, "HSE06": 1.41, "dielectric-dependent r²SCAN hybrid": 1.34}, "agreement": "All find attraction. They span 0.11 eV, or 8% of their mean size.", "by_charge": {"+2": {"r²SCAN at the core": "3 Ga + 1 Sb at 2.41–2.59 Å, 0.0 μB", "r²SCAN in the perfect crystal": "3 Ga + 1 Sb at 2.47–2.60 Å, 0.0 μB, and metastable, as freeing carriers to a band gains 0.05 eV"}, "+1": {"r²SCAN at the core": "3 Ga + 1 Sb at 2.40–2.57 Å, 1.0 μB", "r²SCAN in the perfect crystal": "3 Ga + 1 Sb at 2.41–2.78 Å, 1.0 μB", "binding_eV": {"r²SCAN": 1.11, "HSE06": 1.16}}, "0": {"r²SCAN at the core": "3 Ga at 2.32–2.39 Å, 0.0 μB", "r²SCAN in the perfect crystal": "3 Ga + 1 Sb at 2.36–2.90 Å, 0.0 μB", "binding_eV": {"r²SCAN": 1.0, "HSE06": 1.06}}, "−1": {"r²SCAN at the core": "not calculated", "r²SCAN in the perfect crystal": "leaves electrons in a band"}, "−2": {"r²SCAN at the core": "changes the other dislocation's bonds, probably by passing carriers to it", "r²SCAN in the perfect crystal": "leaves electrons in a band"}}, "charge_levels": {"about": "Transitions between the charges that count, in eV above the perfect crystal's valence edge, so with no shallow, hydrogen-like ones. HSE06 has only the charges that r²SCAN makes stable, or nearly so, in or near its gap, at the core or in the crystal. The core's are given only within the window in which the clean core stays neutral, as judged by the clean array's bands and by opening a bond to trap two carriers.", "r²SCAN": {"crystal's_gap": 0.42, "in_the_perfect_crystal": {"+1/0": 0.24}, "window": [0.07, 0.37], "at_the_core": "none found", "binding_eV_with_the_Fermi_level_at_the_window's_ends": [1.44, 1.01]}, "HSE06": {"crystal's_gap": 0.78, "in_the_perfect_crystal": {"+2/+1": 0.17, "+1/0": 0.43}, "window": [0.1, 0.68], "at_the_core": {"+2/0": 0.58}, "binding_eV_with_the_Fermi_level_at_the_window's_ends": [1.63, 1.06]}}, "by_place": {"about": "r²SCAN's binding at each unlike place that it relaxed, with the charge 0 there and in the perfect crystal. It leaves out 5 where the defect didn't hold that charge or the other dislocation changed, which may be lower. In the crystal the guest has changed places with a neighbour, so a place where it has kept its site is omitted, unless that is the best. Where the guest has left its site, x and y are its own, and the volume is that site's.", "columns": ["x from the core's middle (Å)", "y", "the clean site's volume (% over the crystal's)", "nearest atoms", "binding (eV)"], "rows": [[-4.6, -0.8, -1.6, "3 Ga at 2.32–2.39 Å", 1.0], [4.5, -0.8, -0.6, "3 Ga at 2.33–2.39 Å", 0.95], [0.9, -0.8, -3.6, "3 Ga at 2.32–2.40 Å", 0.87]]}, "structures_in_r²SCAN": {"about": "Of the main states. Atoms are given in Å from the guest, with z along the line, and at the core y normal to {111}. The crystal's nearest neighbours are 2.66 Å apart. A Löwdin charge depends on its basis, and suits only a comparison of the two places.", "clean_core": {"period_ang": 8.67, "in_8.67_ang_of_line": {"rings_of_3_4_5_or_7_atoms": {"5": 4, "7": 8}, "atoms_without_their_four_usual_neighbours": {"Ga bonded to 1 Ga and 3 Sb": 4}}, "shortest_and_longest_bonds_ang": {"Ga–Sb": [2.61, 2.79], "Ga–Ga": [2.49, 2.5]}, "least_and_greatest_bond_angle_deg": [91, 135]}, "at_the_core": {"ang_from_the_core's_middle": 4.7, "side": "the extra half-plane's (compressed)", "clean_site's_Voronoi_volume_percent_over_the_crystal's": -1.6, "clean_site's_neighbours": {"Ga": 1, "Sb": 3}, "electron's_potential_energy_at_the_clean_site_over_the_far_atoms'_eV": 0.56, "nearest_atoms": "3 Ga + 1 Sb at 2.41–2.59 Å", "ang_off_its_site": 2.76, "host_atoms_that_moved_over_0.3_bonds": 1, "Lowdin_charge_e": -0.05, "moment_added_to_the_cell_muB": 0.0, "charge_correction_eV": 0.16, "shape": "The guest has left its site and is bonded to Ga, as when it changes places with a neighbour. The clean site is the one that it has left.", "atoms": ["P 0.00 0.00 0.00", "Ga 2.29 0.75 -0.13", "Ga -1.12 0.69 2.05", "Ga -1.12 0.65 -2.07", "Sb 0.59 -2.51 0.22", "Sb 3.55 -0.07 2.03", "Sb 2.39 3.39 -0.09", "Sb -1.26 3.31 -2.16", "Sb -1.26 3.33 2.14", "Sb -3.60 -0.19 2.13", "Sb -3.61 -0.20 -2.14", "Sb 3.59 -0.18 -2.29", "Sb 0.04 -0.20 4.28", "Sb 0.04 -0.22 -4.31", "Sb -0.72 -3.73 -2.08", "Ga 3.23 -2.63 1.57", "Sb -0.93 -3.76 2.28"]}, "in_the_perfect_crystal": {"nearest_atoms": "3 Ga + 1 Sb at 2.41–2.78 Å", "ang_off_its_site": 3.0, "host_atoms_that_moved_over_0.3_bonds": 1, "Lowdin_charge_e": -0.08, "moment_added_to_the_cell_muB": 1.0, "guest's_Hirshfeld_moment_muB": 0.26, "charge_correction_eV": 0.04, "shape": "The guest has left its site and is bonded to Ga, as when it changes places with a neighbour.", "atoms": ["P 0.00 0.00 0.00", "Ga 2.34 0.58 0.00", "Ga -1.17 0.58 -2.03", "Ga -1.17 0.58 2.03", "Sb 0.00 -2.78 0.00", "Sb -1.24 3.23 -2.16", "Sb -1.24 3.23 2.16", "Sb 2.49 3.23 0.00", "Sb -3.69 -0.33 -2.13", "Sb 3.69 -0.32 -2.13", "Sb -3.69 -0.33 2.13", "Sb 3.69 -0.32 2.14", "Sb 0.00 -0.32 -4.28", "Sb 0.00 -0.32 4.28", "Sb 1.32 -3.96 -2.29", "Sb -2.64 -3.96 0.00", "Sb 1.32 -3.96 2.29"]}}, "notes_on_the_results": {"doubts": ["Our DFT code warned of gap_may_close in HSE06 and the dielectric-dependent r²SCAN hybrid."]}, "run_times": ["r²SCAN relaxation of the host alone in the dipole's cell, with a search for lower electronic states, in our DFT code (576 atoms): 64 s on one H100.", "a search of a defect's sites and shapes, with the learned potential PET-MAD, 2 runs (576 atoms): 126 to 226 s each on 16 vCPUs (AMD EPYC, Intel Xeon).", "r²SCAN relaxation of the defect in the dipole's cell, with a search for lower electronic states, in our DFT code, 36 runs (576 atoms): 66 to 336 s each on one H100.", "relaxations with a learned potential, and not DFT, 9 runs (576 atoms): 2 to 12 s each on one shared H100.", "r²SCAN relaxation of the host after the guest has left, in the dipole's cell, with a search for lower electronic states, in our DFT code, 3 runs (576 atoms): 64 to 68 s each on one H100.", "HSE06 single point of the defect in the dipole's cell, with a search for lower electronic states, in our DFT code, 3 runs (576 atoms): 146 to 163 s each on one H100.", "HSE06 single point of the host alone in the dipole's cell, with a search for lower electronic states, in our DFT code (576 atoms): 132 s on one H100.", "r²SCAN relaxation of carriers that the clean core traps, in the dipole's cell, with a search for lower electronic states, in our DFT code, 2 runs (576 atoms): 65 to 146 s each on one H100.", "HSE06 single point of carriers that the clean core traps, in the dipole's cell, with a search for lower electronic states, in our DFT code (576 atoms): 147 s on one H100.", "dielectric-dependent r²SCAN hybrid single point of the defect in the dipole's cell, with a search for lower electronic states, in our DFT code (576 atoms): 175 s on one H100.", "dielectric-dependent r²SCAN hybrid single point of the host alone in the dipole's cell, with a search for lower electronic states, in our DFT code (576 atoms): 180 s on one H100.", "r²SCAN relaxation of the host alone in the perfect supercell, with a search for lower electronic states, in our DFT code (576 atoms): 57 s on one H100.", "r²SCAN relaxation of the defect in the perfect supercell, with a search for lower electronic states, in our DFT code, 17 runs (576 atoms): 61 to 175 s each on one H100.", "HSE06 single point of the defect in the perfect supercell, with a search for lower electronic states, in our DFT code, 3 runs (576 atoms): 148 to 156 s each on one H100.", "HSE06 single point of the host alone in the perfect supercell, with a search for lower electronic states, in our DFT code (576 atoms): 136 s on one H100.", "dielectric-dependent r²SCAN hybrid single point of the defect in the perfect supercell, with a search for lower electronic states, in our DFT code (576 atoms): 182 s on one H100.", "dielectric-dependent r²SCAN hybrid single point of the host alone in the perfect supercell, with a search for lower electronic states, in our DFT code (576 atoms): 161 s on one H100."]}